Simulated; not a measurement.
{"formula": "MnSnF4", "space_group": "I4_1md", "property": "magnetic ordering temperature, exchange couplings and magnons", "method": {"name": "r²SCAN+U (U = 1.7 eV on Mn) fit to collinear orders' energies, with a classical Monte Carlo", "program": "The DFT code and UppASD 6.0.2", "known_error": "On oxides and fluorides with a U it was mostly too low, and came within a quarter of the measured ordering temperature for 7 of 9 in our first test but only 1 of 11 in a second, where it gave 0.1 to 2 times the measured one, and it was far too high for a ferromagnetic iodide."}, "notes": ["The couplings are from the energies of collinear orders, with the relaxed crystal held. 13 runs were made, in cells of up to 24 atoms. The k-meshes have 30 to 64 points.", "The magnons are from linear spin-wave theory without anisotropy.", "The Curie–Weiss temperature is much rougher than an ordering temperature, and can have the wrong sign where couplings compete.", "A coupling's neighbours are the number of such pairs that an atom of its first site has, on average.", "With the same couplings, quantum spins S would have mean-field and Curie–Weiss temperatures (S + 1)/S times as large as these classical ones.", "With a U the couplings and magnons may still be too strong. Classical spins order too low, which can hide that in the temperature.", "The values leave out spin–orbit coupling.", "The remaining notes are on the crystal's structure and ground state.", "In our tests on five chlorides and bromides, the gap in r²SCAN with a U was up to 1.5 eV too narrow. We have tested no fluoride, whose gap may be several eV too narrow.", "r²SCAN+U can choose the wrong magnetic order, or give one to a crystal that really has none."], "caution": "The crystal's structure or ground state is in some doubt; see the notes after the results.", "values": {"neel_temperature_K": 28, "mean_field_temperature_K": 44, "curie_weiss_temperature_K": -46, "model_keeps_the_order": true, "magnon_bandwidth_meV": 4.6, "fastest_magnon_speed_km_per_s": 1.8, "slowest_magnon_speed_km_per_s": 1.2, "mean_spins_with_what_they_induce_μB": {"Mn": 5.0}, "chief_couplings": [{"pair": "Mn–Mn", "distance_Å": 4.06, "neighbours": 4, "spins": "opposed", "J_meV": -2.9}, {"pair": "Mn–Mn", "distance_Å": 6.28, "neighbours": 8, "spins": "parallel", "J_meV": 0.0}, {"pair": "Mn–Mn", "distance_Å": 6.51, "neighbours": 4, "spins": "opposed", "J_meV": -0.01}, {"pair": "Mn–Mn", "distance_Å": 7.19, "neighbours": 2, "spins": "parallel", "J_meV": -0.02}, {"pair": "Mn–Mn", "distance_Å": 7.28, "neighbours": 2, "spins": "parallel", "J_meV": -0.06}, {"pair": "Mn–Mn", "distance_Å": 7.28, "neighbours": 2, "spins": "parallel", "J_meV": -0.03}]}, "structure": {"cell": {"a": 7.276, "c": 7.194}, "sites": [["Mn", "4a", 0, 0, 0], ["Sn", "4a", 0, 0, 0.5025], ["F", "8b", 0, 0.1801, 0.7596], ["F", "8b", 0, 0.2061, 0.2064]], "relaxed_in": "r²SCAN+U (U = 1.7 eV on Mn)", "starting_structure": "a calculated one from the Alexandria database"}, "ground_state": {"method": "r²SCAN+U", "program": "dft", "energy_above_hull_meV_per_atom": 104, "magnetic_order": "antiferromagnetic"}, "notes_on_the_results": {"notes": ["They are fitted to E = −Σ J e·e over pairs of unit vectors, so a positive J favours parallel spins. There are 6 couplings, out to 7.3 Å, which take in those of longer bonds. The fit misses the energies by 0.00 meV per spin, where those energies span 12 meV per spin.", "All of one atom's couplings add up to: Mn +11.4 meV. In such a sum each counts as positive where it favours this order. In the model, parallel spins lie 12 meV per spin above this order, with the structure held.", "In the model this order is stable against every small turn, so no spiral, canting or other order lies lower.", "The remaining notes are on the crystal's structure and ground state.", "Another structure of this formula, one from Alexandria in space group P-1, lies 86 meV per atom below the crystal."]}, "run_times": {"this_property": ["r²SCAN+U single point, 6 runs (spin-polarised): from 19 s (12 atoms, 4×4×4 k-mesh) to 69 s (24 atoms, 36 k-points) on 4 vCPUs (Intel Xeon), summing to 3.8 min.", "r²SCAN+U single point, 7 runs (24 atoms, spin-polarised): from 7 s to 17 s (both of those: 30 k-points) on 16 vCPUs, summing to 87 s.", "UppASD, classical Heisenberg Monte Carlo temperature scan with the model's ground state and spin waves (2 spins and 22 couplings per cell, supercells of some thousands of spins): 22 s on 16 vCPUs (AMD EPYC).", "Together these used 44 vCPU-minutes."]}}